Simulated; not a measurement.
{"step": "CH3NHC* → CH3NC* + H*", "face": "Mo(110)", "about": "Part of a network of reactions for the thermal atomic layer deposition of Mo on itself. The slab was cut from the crystal at rev-vdW-DF2's lattice (a = 3.149 Å), and is 6.7 Å thick, with its lowest 50% of atoms held. In rev-vdW-DF2's tests of this slab with Cl, CO and an adatom, a finer k-mesh than the energies' moved an energy of adsorption by up to 0.03 eV (1.5%), a wider cell (where the site was the same) by 0.02 eV (0.8%), and more held layers by 0.02 eV (0.9%), where the percentages are of those energies' mean size. ", "method": "Plane-wave PAW DFT in our DFT code. rev-vdW-DF2 made the structures and vibrations, from starts that learned potentials proposed, and r²SCAN+rVV10, optB88-vdW and RPBE are single points on those structures. optB88-vdW is close kin to rev-vdW-DF2, so their agreement shows little, and RPBE has no dispersion, so it binds large fragments too weakly. A star marks what is adsorbed. Each fragment is alone in its cell on a clean face, where a film that grows is crowded and rough. Energies are electronic, with no zero-point energy unless they say so. The slab is Mo64, with its lowest 32 atoms held, in a cell of 1.12 nm² by 25 Å, with a dipole correction. Its k-mesh is 2×2 shifted for structures and 3×3 for energies, which are extrapolated from a Gaussian smearing of 0.2 eV. Each energy had a search for lower electronic states. rev-vdW-DF2's also tested for a magnet, and the other methods have spin only where it found one. Wavenumbers are with the slab held still, so by the reduced mass the stretch of a bond to one of its atoms is too low, by up to about half where that atom is much the lighter. Reactants and products are each at their lowest found, and apart, from runs that aren't among those timed here. Atoms count as bonded within 1.22 times the sum of their covalent radii plus 0.1 Å, and hollows of different stacking aren't told apart.", "search": "The learned potential PET-MAD began 18 scans and 40 guesses with the bonds half made, and refined the lowest, which it also tried at 24 other places. Another learned potential climbed from 32 copies of the lowest tops. DFT tried 2 of the lowest paths, and a lower one may exist. Moves between sites and conformers are taken to be faster than the step. One calculator jumped between all these structures, which is the likely cause of any warning on its trajectory's energy.", "known_errors": ["Against 15 barriers of small molecules on Ru, Rh, Ir and NiAl, derived from measurements (three are those of functionals that match molecular beams, one of them RPBE), the mean absolute error was 0.41 eV (46% of the mean size) in rev-vdW-DF2, 0.50 (55%) in r²SCAN+rVV10, 0.35 (39%) in optB88-vdW and 0.16 (18%) in RPBE. On average rev-vdW-DF2 put the 7 from the gas 0.56 eV (77%) too low, the 5 splittings on the surface 0.29 eV (31%) too low and the 3 recombinations 0.28 eV (22%) too high. In rev-vdW-DF2, 29 differences between them of over 0.2 eV (0.87 on average) were 58% off, and 86% had the right sign. So rev-vdW-DF2 missed our pass mark (0.2 eV and 25%, with differences under 50% off and 85% right in sign). RPBE met it. Trends between faces are barely tested. No measured case had a halogen, a precursor or a large ligand, or was on Mo or a silicide.", "A random 162 steps were searched again on PET-MAD alone, about three times as hard and from another seed. In rev-vdW-DF2 its top was over 0.1 eV lower (about 14% of a typical barrier) in 24, and that much higher in 11. Only 10 of the lower ones were converged saddles that lead to the products, and those were at most 0.5 eV lower.", "As a test of the program alone, VASP made r²SCAN+rVV10 single points on the same structures for 1099 steps of smaller fragments without spin. Its barriers differed from our DFT code's by a mean 0.004 eV (0.6% of their mean size), and by at most 0.03."], "outcome": "The top is a saddle that was converged on DFT's forces, with a negative curvature along its mode. DFT relaxations from its two sides gave the structures before and after it. Those could stop at 0.05 eV/Å, so either may be a shelf and no true minimum.", "top_above_the_reactants_eV": {"rev-vdW-DF2": 1.02, "r²SCAN+rVV10": 1.04, "optB88-vdW": 1.07, "RPBE": 1.07, "range": "0.05 eV, 5% of their mean size (0.05 eV without RPBE)"}, "reaction_energy_eV": {"rev-vdW-DF2": -0.69, "r²SCAN+rVV10": -0.79, "optB88-vdW": -0.66, "RPBE": -0.54, "range": "0.25 eV, 37% of their mean size (0.13 eV without RPBE)", "signs": "agree"}, "rates": {"about": "By transition-state theory, at kT/h over the highest in free energy of the top and the two sides, with no tunnelling, diffusion or count of equivalent paths. Where two fragments meet, a constant is per site, and is to be multiplied by both coverages. The adsorbate's atoms vibrate harmonically on a rigid slab, with imaginary modes and those under 50 cm⁻¹ raised to that, which understates the entropy of what is loosely bound.", "°C": [200, 300, 400], "forward": {"rev-vdW-DF2_zero_point_change_to_the_top_eV": -0.2, "rev-vdW-DF2_prefactor_over_the_top_at_300_°C_per_s": "9.5e+12", "log10_rate_constant_per_s": {"rev-vdW-DF2": [4.1, 5.7, 6.9], "r²SCAN+rVV10": [4.0, 5.6, 6.8], "optB88-vdW": [3.6, 5.3, 6.5], "RPBE": [3.6, 5.3, 6.5], "range": [0.5, 0.4, 0.4], "range_without_RPBE": [0.5, 0.4, 0.4]}}, "backward": {"rev-vdW-DF2_zero_point_change_to_the_top_eV": -0.03, "rev-vdW-DF2_prefactor_over_the_top_at_300_°C_per_s": "9.1e+12", "log10_rate_constant_per_s": {"rev-vdW-DF2": [-5.0, -1.8, 0.5], "r²SCAN+rVV10": [-6.2, -2.8, -0.4], "optB88-vdW": [-5.2, -2.0, 0.3], "RPBE": [-3.9, -0.9, 1.2], "range": [2.3, 1.9, 1.6], "range_without_RPBE": [1.2, 1.0, 0.9]}}}, "in_rev-vdW-DF2": {"apart": {"CH3NHC*": "C to 3 Mo; N to 1 Mo", "CH3NC*": "C to 3 Mo; N to 3 Mo", "H*": "H to 3 Mo"}, "along_the_path": {"before": {"eV_against_the_top_on_the_structures_mesh": -0.98, "parting_N2–H3_Å": 1.02, "bonded": "C to 3 Mo; N to 1 Mo"}, "top": {"eV_against_the_top_on_the_structures_mesh": 0.0, "parting_N2–H3_Å": 1.29, "bonded": "C to 3 Mo; N to 2 Mo; H to 1 Mo"}, "after": {"eV_against_the_top_on_the_structures_mesh": -1.44, "parting_N2–H3_Å": 2.4, "bonded": "C to 3 Mo; N to 2 Mo; H to 3 Mo"}}, "at_the_top": {"bonds_to_the_slab_Å": {"C1–Mo(s)": [1.99, 2.21, 2.3], "N2–Mo(s)": [2.25, 2.45], "H3–Mo(s)": [1.97]}, "own_bonds_Å": {"C1–N2": 1.36, "N2–H3": 1.29, "N2–C4": 1.48, "C4–H5": 1.1, "C4–H6": 1.1, "C4–H7": 1.1}, "bader_charge_e": -0.99, "bader_charges_e": {"C1": -0.35, "N2": -1.14, "H3": 0.06, "C4": 0.32, "H5": 0.04, "H6": 0.03, "H7": 0.04}, "work_function_eV": {"clean": 4.84, "with_it": 4.27}, "d_band_centre_of_the_bonded_atoms_when_clean_eV": -0.21, "largest_move_of_a_slab_atom_Å": 0.12, "wavenumbers_cm-1": "1121i 103 146 169 272 293 321 384 543 628 926 1083 1114 1257 1396 1426 1433 1494 2946 3026 3041", "structure_Å": "C1 0.00 0.00 1.35; N2 0.12 1.23 1.93; H3 -0.68 2.18 1.56; C4 0.34 1.43 3.37; H5 -0.51 1.01 3.94; H6 0.44 2.50 3.57; H7 1.26 0.91 3.65; Mo(s) -0.49 -1.43 0.05; Mo(s) -1.47 1.20 0.05; Mo(s) 1.41 1.13 0.08"}}, "run_times": ["a search for a fragment's poses with the learned potential PET-MAD (71 atoms): 335 s on 16 vCPUs (AMD EPYC).", "a search for a step's saddles with the learned potential PET-MAD (71 atoms): 392 s on 16 vCPUs (AMD EPYC).", "rev-vdW-DF2 search for a saddle and its ends in our DFT code, with the learned potential PET-MAD choosing the steps (71 atoms): 866 s on 16 vCPUs (Intel Xeon).", "rev-vdW-DF2 relaxation of a slab in our DFT code (64 atoms): 29 s on 16 vCPUs (AMD EPYC).", "rev-vdW-DF2 single point on a slab in our DFT code, with a search for lower electronic states, 3 runs (64 to 71 atoms): 20 to 311 s each on 16 vCPUs (AMD EPYC).", "r²SCAN+rVV10 single point on a slab in our DFT code, with a search for lower electronic states, 2 runs (64 to 71 atoms): 166 to 177 s each on 16 vCPUs (AMD EPYC).", "optB88-vdW single point on a slab in our DFT code, with a search for lower electronic states, 2 runs (64 to 71 atoms): 41 to 66 s each on 16 vCPUs (AMD EPYC).", "RPBE single point on a slab in our DFT code, with a search for lower electronic states, 2 runs (64 to 71 atoms): 45 to 111 s each on 16 vCPUs (AMD EPYC, Intel Xeon).", "searches for saddles and their ends with a learned potential, and not DFT (71 atoms): 17 s on one shared H100.", "rev-vdW-DF2 force constants of an adsorbate by finite differences in our DFT code, 2 runs (71 atoms): 775 to 1,245 s each on 16 vCPUs (Intel Xeon)."]}